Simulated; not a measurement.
{"formula": "C2H4N4O3S", "space_group": "P2_1/c", "property": "spin–orbit splittings at the band edges", "method": {"name": "r²SCAN with spin–orbit coupling", "program": "dft", "known_error": "In our tests on 11 semiconductors with no atom heavier than tellurium, r²SCAN's split-off energies were typically 5% under the measured ones (in Carrier and Wei, arXiv:cond-mat/0403409), while its gaps are usually too narrow, and its spin splittings have had only one test against measurement (Sakano et al., arXiv:1205.3005)."}, "notes": ["The bands, and so the gap, were made self-consistent with spin–orbit coupling, with no atom moved.", "The crystal has an inversion, which with time reversal keeps every level twofold, so no band's spins are split.", "Coordinates of k are in the reciprocal axes of the conventional cell.", "The remaining notes are on the crystal's structure and ground state.", "In a crystal of molecules, the gap in r²SCAN+rVV10 was typically 35 to 45% narrower than by G₀W₀ in our tests."], "structure": {"cell": {"a": 6.519, "b": 8.329, "c": 10.781, "beta": 101.46}, "sites": [["C", "4e", 0.0468, 0.204, 0.2842], ["C", "4e", 0.2556, 0.1559, 0.491], ["H", "4e", 0.0508, 0.6955, 0.3093], ["H", "4e", 0.2804, 0.0932, 0.0145], ["H", "4e", 0.3746, -0.0127, 0.6233], ["H", "4e", 0.4378, 0.1853, 0.6678], ["O", "4e", 0.2469, 0.7148, 0.5018], ["O", "4e", 0.3887, 0.5318, 0.6356], ["O", "4e", 0.4194, 0.7168, 0.1875], ["N", "4e", 0.1061, 0.1619, 0.8396], ["N", "4e", 0.2239, 0.19, 0.9564], ["N", "4e", 0.3501, 0.6761, 0.6071], ["N", "4e", 0.3665, 0.1066, 0.5994], ["S", "4e", 0.1296, 0.0331, 0.3703]], "relaxed_in": "r²SCAN+rVV10", "starting_structure": "a measured one from the Crystallography Open Database"}, "values": {"r²SCAN_gap_without_the_coupling_eV": 3.44, "r²SCAN_gap_with_the_coupling_eV": 3.44, "valence_top_at": "zone-boundary point k = (0.5, 0, 0)", "conduction_bottom_at": "zone-boundary point k = (0.5, 0, 0)", "valence_spin_splitting_meV": 0, "valence_spin_splitting_coefficient_α_eV_Å": 0, "conduction_spin_splitting_meV": 0, "conduction_spin_splitting_coefficient_α_eV_Å": 0}, "ground_state": {"method": "r²SCAN+rVV10", "program": "dft", "energy_above_hull_meV_per_atom": 451, "magnetic_order": "none"}, "notes_on_the_results": {"notes": ["Without the coupling, neither edge is a threefold level that lies clear of the other bands, so no split-off energy is given."]}, "run_times": {"this_property": ["r²SCAN single point, 2 runs (56 atoms): 17 s (24 k-points) and 25 s (72 k-points) on 16 vCPUs (Intel Xeon).", "r²SCAN single point with band energies, 3 runs (56 atoms, 24 k-points): from 12 s (bands at 18 k-points) to 27 s (bands at 33 k-points) on 16 vCPUs, summing to 60 s.", "r²SCAN+SOC single point with band energies (56 atoms, 24 k-points, with a search for the band edges over many further k-points): 47 s on 16 vCPUs (Intel Xeon).", "Together these used 40 vCPU-minutes."]}}